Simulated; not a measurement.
{"formula": "MgCdTe2", "space_group": "I-42d", "property": "point defect", "of": {"defect": "Te vacancy"}, "method": {"name": "HSE06 supercell at one k-point, with the atoms held where r²SCAN+rVV10 left them after a search in PBEsol, and corrected for its size", "program": "VASP 6.6.1, with our DFT code for the band gap and the permittivities, and pydefect 0.10.1 for the correction", "known_error": "Seven anion vacancies' levels were 0.5 eV from measured ones on average."}, "notes": ["Charges from +2 to −2 were calculated, in a supercell of 48 atoms whose images lie 12.1 Å apart. There, at one mean-value k-point, away from Γ, VASP relaxed 14 defect structures with PBEsol, and then, with r²SCAN+rVV10, the best at each charge that the defect held. A relaxation stops, often at its first step in the second functional, once it is predicted to gain under 4 meV more in the first or 8 meV in the second, and that gain is counted. One that runs out of steps may have up to 50 meV left. The size correction (after Kumagai and Oba) uses a static permittivity of 8.6 to 8.7 by axis.", "Only the nearest neighbours are listed, so longer bonds may be left out.", "The remaining notes are on the crystal's structure and ground state.", "The gap in r²SCAN+rVV10 is typically 20 to 30% too narrow, by our tests.", "With spin–orbit coupling a gap in r²SCAN+rVV10 is usually too narrow, so it needn't be nearer the real one than the gap without."], "caution": "Some of these results are doubtful; see the notes after them.", "structure": {"cell": {"a": 6.471, "c": 12.977}, "sites": [["Mg", "4a", 0, 0, 0], ["Cd", "4b", 0, 0, 0.5], ["Te", "8d", 0.2441, 0.25, 0.125]], "relaxed_in": "r²SCAN+rVV10", "starting_structure": "a calculated one from the Materials Project"}, "values": {"host_band_gap_eV": 2.45, "stable_charges": [2, 0, -2], "transition_levels": [{"charges": "+2/0", "above_valence_band_eV": 1.3, "below_conduction_band_eV": 1.15}, {"charges": "0/-2", "above_valence_band_eV": 2.25, "below_conduction_band_eV": 0.2}]}, "ground_state": {"method": "r²SCAN+rVV10", "program": "our DFT code", "energy_above_hull_meV_per_atom": 3, "magnetic_order": "none"}, "notes_on_the_results": {"notes": ["VASP then ran HSE06 on five of the defect's structures and on the perfect cell, with the atoms held. Those are the states that were stable in r²SCAN or might become so, and the hybrid hasn't tested any other charge. The valence-band top is the perfect cell's highest level, moved by r²SCAN's step from its k-point to the true top, and the gap of 2.5 eV is HSE06's by our DFT code. These values leave out spin–orbit coupling, which narrows the ground state's gap by 0.26 eV.", "As the Fermi level rises through the gap, the defect's charge goes from +2 to 0, then −2. (+2/0) lies 1.30 eV above the valence-band top and 1.15 eV below the conduction-band bottom. It takes more than one electron at once (negative U), and there the charge +1 lies 0.49 eV higher. (0/−2) lies 2.25 eV above the valence-band top and 0.20 eV below the conduction-band bottom. It takes more than one electron at once (negative U), and there the charge −1 lies 0.11 eV higher.", "Counting from the valence-band top, the study from r²SCAN+rVV10's energies, in the same gap, has (+2/0) at 1.09 eV; (0/−2) at 2.15 eV.", "At a charge of +2, its 2 nearest Mg (at first 2.78 Å away) move about 0.7 Å outwards, and its 2 nearest Cd (at first 2.83 Å away) move about 0.7 Å outwards. At a charge of 0, its 2 nearest Mg (at first 2.78 Å away) move about 0.3 Å outwards, and its 2 nearest Cd (at first 2.83 Å away) move about 0.85 Å inwards. At a charge of −2, one Cd atom nearby moves 1.4 Å towards the site, and then has 1 Mg at 2.84 Å, 2 Te at 3.05 to 3.10 Å and 1 Cd at 3.45 Å, while one other Cd atom moves 1.4 Å towards the site.", "That near the conduction-band bottom, and at so high a charge, (0/−2) may not lie in the gap at all, given the error of the correction for the cell's size.", "HSE06 often makes so wide a gap too narrow, by a few tenths of an eV or, in the widest, by over 2 eV, so levels may lie further from one edge or both than is given, and one just inside the true gap may be missed."]}, "run_times": {"this_property": ["Our DFT code, r²SCAN single point, 2 runs (8 atoms): 8 s (32 k-points) and 11 s (147 k-points) on 4 vCPUs (AMD EPYC).", "Our DFT code, r²SCAN single point with band energies, 3 runs (8 atoms): from 6 s (32 k-points, bands at 3 k-points) to 11 s (32 k-points, bands at 39 k-points) on 4 vCPUs (AMD EPYC), summing to 27 s.", "Our DFT code, HSE06 single point (8 atoms, 32 k-points): 25 s on 16 vCPUs (AMD EPYC).", "Our DFT code, r²SCAN DFPT Γ-point phonons, permittivity and Born charges with their ground state (8 atoms, 75 k-points, further k-points of its own for the field's response): 50 s on 16 vCPUs (AMD EPYC).", "pydefect, finite-size charge corrections, 18 runs: 1 to 3 s each on 4 vCPUs, summing to 39 s.", "Its runs, timed or not, include those on the perfect crystal, and the semilocal search for the defect's structures."]}}